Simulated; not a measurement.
{"property": "formation energy and charge levels of a defect in a 2D semiconductor or insulator", "host": "monolayer MoSe₂ (2H)", "formula": "MoSe2", "defect": "an adatom of As", "symbol": "As_ad", "series": ["Adatoms on monolayer MoSe₂, with what is put in changing", "Monolayers with As as an adatom, with the host changing"], "method": "Plane-wave PAW DFT in our DFT code, on a free-standing monolayer that repeats only in its plane, with no symmetry and no vibrations. r²SCAN+rVV10 made 89 rough relaxations in a cell of 48 sites at one k-point, from different sites, remade bonds, random moves and net spins, and from the lowest neutral shapes among 120 relaxations in a learned potential. The search had no starts from the learned potential PET-MAD. In 3,051 other cases its starts gave a neutral form over 0.1 eV (4% of a typical gap) below the other first starts' in 1.0%, and such a form of another defect in 2.4%. That test covered only neutral states. r²SCAN+rVV10 relaxed the lowest few at each charge in the main cell of 108 sites at Γ, and HSE06, which has no dispersion here, relaxed the lowest few of those, and each charge's shape at the next. r²SCAN+rVV10 also tried HSE06's lowest. rev-vdW-DF2 relaxed only r²SCAN+rVV10's lowest, or failing that HSE06's. Each of these three functionals has its own lattice, which is held. Forces were brought under 0.025 eV/Å. The charges from −2 to +2 were tried. The screened hybrid is a single point on HSE06's structure. It is r²SCAN with a share of exact exchange that follows the sheet's calculated screening, from 6% at short range to 100% at long range. Spin–orbit coupling is only in the values that name it, which are single points with any moment along the normal. Each listed charge's lowest state in the main cell was tested by our DFT code's search for lower electronic states. A charged cell is corrected to a lone defect by our own form of the dielectric-slab correction (after Komsa and others, Phys. Rev. X 4, 031044), with r²SCAN+rVV10's static polarisabilities and the far atoms' potentials.", "lab_check_and_known_error": "This kind missed its lab check for levels, sites and ionisation energies, and passed it for the type of doping. The levels were measured by tunnelling in Mo and W dichalcogenides on substrates, while these sheets are free, and are themselves uncertain by 0.1 to 0.35 eV. With spin–orbit shifts added, HSE06's one-electron levels missed 21 measured depths by 0.30 eV on average (14% of the gap, against a mark of 10%), mostly by being shallower, and ordered 87% of clearly different pairs rightly. Its charge transition levels missed 12 by 0.29 eV (15%), the screened hybrid's by 0.27 (14%), and both ordered only 55% rightly. HSE06 had the measured type of doping in 24 of 26 cases, and the site, shape or spin in 10 of 14, some of them measured on thicker crystals, and two hosts' ionisation energies missed by 3% on average. Before doubtful measurements were set aside those were 25 of 29, 10 of 15 and, for three hosts, 6%. No formation energy was checked against a measurement. In r²SCAN+rVV10, and mostly in Mo and W dichalcogenides, a cell about twice as large moved formation energies and levels by 0.02 eV on average (under 1% of the mean energy or gap), though a shallow carrier's can move by 0.2. In that functional VASP repeated 49 formation energies to 0.02 eV on average (0.7% of their mean size), and 99 levels to under 0.01 eV (0.3% of the gap). In 59 cases from across this kind, a search with three times the starts found an HSE06 state that was over 0.1 eV lower (4% of a typical gap) at 10 of 195 charges, by up to 0.85 eV, though at none in a Mo or W dichalcogenide.", "definitions": "A defect counts as named while its guests stay near their sites and no other atom leaves its own by most of a bond. Other defects of the same atoms, such as swaps, weren't searched in full. Charge transition levels are thermodynamic, between the lowest shapes and spins found at each charge, and include the weakly screened energy of charging a sheet in vacuum. Of the band gaps, only the screened hybrid's and G₀W₀'s have that energy too, so a level just beyond another method's edge (a negative depth) can be inside a free sheet's gap. The screened hybrid's depths can be a few tenths of an eV too large, as its gap is mostly wider than G₀W₀'s and lacks spin–orbit coupling. A substrate or a dielectric would narrow the gap, and make donors and acceptors shallower. A carrier spreads over the cell if its mean weight on the outer half of the atoms is over 60% of that on all. A charge that is only such a carrier isn't counted, and a method that doesn't hold a charge has no value for its levels. A defect that is positive at mid-gap acts as a donor, and one that is negative as an acceptor, while a neutral one may still be a deep trap. There two charges are given where a level lies within 0.1 eV, and a neutral defect's spread carrier counts as given up. The screening length is 2π times the in-plane polarisability. One-electron levels are Kohn–Sham eigenvalues above that method's valence band, aligned by the far atoms with no charge correction. They're among the ten bands on either side of the last filled one, less those that spread over the cell. Without spin or spin–orbit coupling each holds two electrons. HSE06's solid reservoirs have r²SCAN+rVV10's cells, which are scaled to its own minimum unless they hold layers, chains or molecules. In a limit that is rich in one of the host's elements, the monolayer sets the other's, and no further compound is considered. A method in which the monolayer is unstable against its elements has no such limits. Heights count from the bent sheet, and nearest atoms are in Å from the defect's middle, with z along the normal. Moments are Hirshfeld's. A small v is a vacancy.", "notes": ["As_ad(0) is counted, in r²SCAN+rVV10 and the runs that start from it, with a net spin of 1 μB and another shape. There: One As lies 2.25 Å beyond the sheet's outer plane of atoms, in line with a site of Se along the normal, with 1 Se at 2.30 Å.", "At the charge +2, HSE06 didn't hold a further hole at the defect.", "At the charge -2, r²SCAN+rVV10 didn't hold a further electron at the defect.", "In HSE06 the charge -1 is stable over less than 0.15 eV, which is within the method's error."], "host_values": {"lattice_constants_Å": {"HSE06": [3.281], "r²SCAN+rVV10": [3.304], "rev-vdW-DF2": [3.304]}, "bonds_in_HSE06_Å": {"Mo–Se": [2.51]}, "band_gap_eV": {"HSE06": 1.98, "screened hybrid": 2.44, "r²SCAN+rVV10": 1.57, "rev-vdW-DF2": 1.49, "r²SCAN+rVV10 with spin–orbit coupling": 1.46, "G₀W₀ from r²SCAN, on HSE06's structure": 2.18}, "valence_band_from_the_vacuum_eV": {"HSE06": -5.72, "screened hybrid": -5.99, "r²SCAN+rVV10": -5.58, "rev-vdW-DF2": -5.53, "r²SCAN+rVV10 with spin–orbit coupling": -5.48}, "static_screening_length_in_r²SCAN+rVV10_Å": 49.5, "carriers_trapped_by_the_perfect_sheet": {"about": "In the same cells and methods, the sheet with no defect was searched for a pair of holes or of electrons that traps itself, from joined atoms and broken bonds, and in HSE06 for a single carrier, from a few distortions. A positive depth means that they are lower trapped than in the band, and a negative one that the state is metastable. No barrier to trapping was calculated, and none of this was checked against a measurement.", "states": [{"carriers": "an electron", "structure_in_HSE06": "No bond is made or broken. The largest moment is 0.53 μB, on Mo.", "transition": "(0/-1)", "below_the_conduction_band_eV": {"HSE06": -0.29, "screened hybrid": -0.07}}]}, "formation_energy_eV_per_formula_unit": {"HSE06": -2.31, "r²SCAN+rVV10": -2.05, "rev-vdW-DF2": -1.85}}, "formation_energy_when_neutral_eV": {"caution": "Some of these results are doubtful; see the notes after them.", "from solid As (R-3m)": {"HSE06": 2.7, "r²SCAN+rVV10": 2.72, "rev-vdW-DF2": 2.68}, "notes_on_the_results": {"caution": ["At the charge 0, r²SCAN+rVV10 has another shape or spin than HSE06, and rev-vdW-DF2 starts from that."]}}, "energy_released_as_the_free_neutral_atom_joins_the_sheet_eV": {"HSE06": 0.04, "r²SCAN+rVV10": 0.34, "rev-vdW-DF2": 0.51}, "charge_with_the_Fermi_level_at_mid_gap": {"HSE06": "0", "screened hybrid": "0", "r²SCAN+rVV10": "0", "rev-vdW-DF2": "0"}, "charges_stable_within_the_gap": {"HSE06": [1, 0, -1], "screened hybrid": [1, 0, -1]}, "charge_transition_levels": [{"transition": "(+1/0)", "caution": "Some of these results are doubtful; see the notes after them.", "from_the_vacuum_eV": {"HSE06": -5.27, "screened hybrid": -5.25, "r²SCAN+rVV10": -5.31, "rev-vdW-DF2": -5.4, "r²SCAN+rVV10 with spin–orbit coupling": -5.32}, "above_the_valence_band_eV": {"HSE06": 0.45, "screened hybrid": 0.74, "r²SCAN+rVV10": 0.27, "rev-vdW-DF2": 0.13, "r²SCAN+rVV10 with spin–orbit coupling": 0.16}, "below_the_conduction_band_eV": {"HSE06": 1.53, "screened hybrid": 1.7, "r²SCAN+rVV10": 1.3, "rev-vdW-DF2": 1.36, "r²SCAN+rVV10 with spin–orbit coupling": 1.3}, "notes_on_the_results": {"caution": ["At the charge 0, r²SCAN+rVV10 has another shape or spin than HSE06, and rev-vdW-DF2 starts from that."]}}, {"transition": "(0/-1)", "caution": "Some of these results are doubtful; see the notes after them.", "from_the_vacuum_eV": {"HSE06": -3.85, "screened hybrid": -4.03, "r²SCAN+rVV10": -4.07, "rev-vdW-DF2": -4.26, "r²SCAN+rVV10 with spin–orbit coupling": -4.06}, "above_the_valence_band_eV": {"HSE06": 1.88, "screened hybrid": 1.96, "r²SCAN+rVV10": 1.51, "rev-vdW-DF2": 1.28, "r²SCAN+rVV10 with spin–orbit coupling": 1.42}, "below_the_conduction_band_eV": {"HSE06": 0.1, "screened hybrid": 0.48, "r²SCAN+rVV10": 0.06, "rev-vdW-DF2": 0.22, "r²SCAN+rVV10 with spin–orbit coupling": 0.04}, "notes_on_the_results": {"caution": ["At the charge 0, r²SCAN+rVV10 has another shape or spin than HSE06, and rev-vdW-DF2 starts from that."]}}], "agreement_of_the_methods": "HSE06, r²SCAN+rVV10 and rev-vdW-DF2 agree on the sign of the formation energy from the elements, and span 0.04 eV, or 1% of the largest. HSE06, screened hybrid, r²SCAN+rVV10 and rev-vdW-DF2 agree on its charge at mid-gap. From the vacuum, the 4 functionals' (+1/0) levels span 0.15 eV, or 8% of HSE06's gap. From the vacuum, the 4 functionals' (0/-1) levels span 0.41 eV, or 21% of HSE06's gap.", "states": [{"charge": 1, "method": "HSE06", "net_spin_μB": 2, "structure": "One As lies 2.29 Å beyond the sheet's outer plane of atoms, in line with a site of Se along the normal, with 1 Se at 2.37 Å.", "largest_moments_μB": ["As 1.69", "Mo 0.06", "Mo 0.06", "Mo 0.06", "Se 0.06"], "Bader_charges_e": ["As +0.40"], "one_electron_levels_in_the_gap_eV": {"HSE06": ["1.69: up, empty, 39% on Mo, 34% on Se, 27% on As", "1.00 (×2): down, empty, 67% on As, 17% on Mo, 16% on Se", "1.94: down, empty, 46% on Mo, 36% on Se, 18% on As"], "r²SCAN+rVV10 with spin–orbit coupling": ["0.44: empty", "0.58: empty", "1.23: empty", "1.46: empty"]}, "charge_correction_eV": 0.82, "nearest_atoms": ["As 0.00 0.00 3.96", "Se 0.00 0.00 1.58", "Se -1.66 -2.87 1.67", "Se -3.31 0.00 1.67", "Se -1.66 2.87 1.67", "Se 1.66 -2.87 1.67", "Se 1.66 2.87 1.67", "Se 3.31 0.00 1.67"], "next_states_found": [{"higher_by_eV": {"HSE06": 0.24}, "net_spin_μB": 0, "structure": "One As lies 1.84 Å beyond the sheet's outer plane of atoms, bridging two atoms, with 2 Se at 2.43 Å."}]}, {"charge": 0, "method": "HSE06", "net_spin_μB": 3, "structure": "One As lies 3.39 Å beyond the sheet's outer plane of atoms, in line with a site of Mo along the normal, with 3 Se at 3.88 Å. No covalent bond's length joins the As to the sheet.", "largest_moments_μB": ["As 2.85"], "Bader_charges_e": ["As +0.01"], "one_electron_levels_in_the_gap_eV": {"HSE06": [], "r²SCAN+rVV10 with spin–orbit coupling": ["0.39: filled", "0.63: filled", "1.18: empty"]}, "nearest_atoms": ["As 0.00 0.00 5.04", "Se 1.63 -0.94 1.65", "Se -0.01 1.90 1.65", "Se -1.65 -0.94 1.66", "Mo -0.01 0.01 0.01", "Se 3.27 1.90 1.65", "Se -0.01 -3.79 1.65", "Se -3.30 1.90 1.65"], "next_states_found": [{"higher_by_eV": {"HSE06": 0.06}, "net_spin_μB": 1, "structure": "One As lies 2.26 Å beyond the sheet's outer plane of atoms, in line with a site of Se along the normal, with 1 Se at 2.31 Å."}]}, {"charge": -1, "method": "HSE06", "net_spin_μB": 0, "structure": "One As lies 2.22 Å beyond the sheet's outer plane of atoms, in line with a site of Se along the normal, with 1 Se at 2.22 Å.", "Bader_charges_e": ["As -0.17"], "one_electron_levels_in_the_gap_eV": {"HSE06": ["1.11 (×2): filled, 58% on As, 23% on Mo, 19% on Se"], "r²SCAN+rVV10 with spin–orbit coupling": ["0.89 (×2): filled", "0.99 (×2): filled"]}, "charge_correction_eV": 0.83, "nearest_atoms": ["As 0.00 0.00 3.85", "Se -0.01 0.00 1.63", "Se 1.62 -2.82 1.64", "Se 3.25 0.01 1.64", "Se -1.63 -2.82 1.64", "Se 1.63 2.83 1.64", "Se -1.65 2.83 1.64", "Se -3.27 0.01 1.64"]}], "lowest_neutral_shapes_of_the_search": [{"method": "r²SCAN+rVV10, roughly, in the small cell", "above_the_lowest_eV": 0.0, "net_spin_μB": 1, "structure": "One As lies 2.25 Å beyond the sheet's outer plane of atoms, in line with a site of Se along the normal, with 1 Se at 2.30 Å."}, {"method": "r²SCAN+rVV10, roughly, in the small cell", "above_the_lowest_eV": 0.14, "net_spin_μB": 3, "structure": "One As lies 3.02 Å beyond the sheet's outer plane of atoms, in line with a site of Mo along the normal, with 3 Se at 3.53, 3.58 and 3.60 Å. No covalent bond's length joins the As to the sheet."}], "run_times": ["r²SCAN+rVV10 single point in our DFT code (48 atoms): 16 s on 4 vCPUs (AMD EPYC).", "r²SCAN+rVV10 rough relaxations of the search, up to eight in turn, in our DFT code, 17 runs (49 atoms): 58 to 11,253 s each on 4 vCPUs (AMD EPYC 9755).", "relaxations with a learned potential, and not DFT (49 atoms): 2 s on one shared H100.", "r²SCAN+rVV10 single point in our DFT code, 5 runs (108 to 109 atoms): 37 to 362 s each on 16 vCPUs (AMD EPYC, AMD EPYC 9755).", "r²SCAN+rVV10 relaxation in our DFT code, 11 runs (109 atoms): 111 to 607 s each on 16 vCPUs (AMD EPYC 9755, Intel Xeon 6975P-C).", "HSE06 single point in our DFT code (108 atoms): 18 s on one H200.", "HSE06 relaxation in our DFT code, 8 runs (109 atoms): 14 to 31 s each on one H100.", "HSE06 search for a lower electronic state in our DFT code, 5 runs (109 atoms): 38 to 108 s each on one H100.", "r²SCAN+rVV10 search for a lower electronic state in our DFT code, 4 runs (109 atoms): 485 to 965 s each on 16 vCPUs (AMD EPYC 9755).", "screened hybrid single point in our DFT code (108 atoms): 23 s on one H200.", "screened hybrid single point with a search for a lower electronic state in our DFT code, 3 runs (109 atoms): 56 to 104 s each on one H100.", "rev-vdW-DF2 single point in our DFT code (108 atoms): 30 s on 16 vCPUs (AMD EPYC).", "rev-vdW-DF2 relaxation with a search for a lower electronic state in our DFT code, 3 runs (109 atoms): 168 to 748 s each on 16 vCPUs (AMD EPYC 9755).", "r²SCAN+rVV10 spin–orbit single point in our DFT code (108 atoms): 14 s on one H200.", "r²SCAN+rVV10 spin–orbit single point with a search for a lower electronic state in our DFT code, 3 runs (109 atoms): 22 to 92 s each on one H100."]}